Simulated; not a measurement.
{"formula": "Cs3Pb2I2Cl5", "space_group": "I4/mmm", "property": "spin–orbit splittings at the band edges", "method": {"name": "r²SCAN with spin–orbit coupling", "program": "dft", "known_error": "In our tests on 11 semiconductors with no atom heavier than tellurium, r²SCAN's split-off energies were typically 5% under the measured ones (in Carrier and Wei, arXiv:cond-mat/0403409), while its gaps are usually too narrow, and its spin splittings have had only one test against measurement (Sakano et al., arXiv:1205.3005)."}, "notes": ["The bands, and so the gap, were made self-consistent with spin–orbit coupling, with no atom moved.", "The crystal has an inversion, which with time reversal keeps every level twofold, so no band's spins are split.", "Coordinates of k are in the reciprocal axes of the conventional cell.", "The remaining notes are on the crystal's structure and ground state.", "Without spin–orbit coupling, the gap in r²SCAN+rVV10 of a halide of Tl or Pb is typically about 10% too narrow.", "With spin–orbit coupling a gap in r²SCAN+rVV10 is usually too narrow, so it needn't be nearer the real one than the gap without."], "values": {"r²SCAN_gap_without_the_coupling_eV": 2.65, "r²SCAN_gap_with_the_coupling_eV": 1.65, "valence_top_at": "zone-boundary point k = (0.5, 0.5, 0)", "conduction_bottom_at": "zone-boundary point k = (0.5, 0.5, 0)", "valence_spin_splitting_meV": 0, "valence_spin_splitting_coefficient_α_eV_Å": 0, "conduction_spin_splitting_meV": 0, "conduction_spin_splitting_coefficient_α_eV_Å": 0}, "structure": {"cell": {"a": 5.627, "c": 29.849}, "sites": [["Cs", "2a", 0, 0, 0], ["Cs", "4e", 0, 0, 0.1709], ["Pb", "4e", 0, 0, 0.4052], ["I", "4e", 0, 0, 0.2987], ["Cl", "2b", 0, 0, 0.5], ["Cl", "8g", 0, 0.5, 0.0888]], "relaxed_in": "r²SCAN+rVV10", "starting_structure": "a calculated one from the Alexandria database"}, "ground_state": {"method": "r²SCAN+rVV10", "program": "dft", "energy_above_hull_meV_per_atom": 7, "magnetic_order": "none"}, "notes_on_the_results": {"notes": ["Without the coupling, neither edge is a threefold level that lies clear of the other bands, so no split-off energy is given."]}, "run_times": {"this_property": ["r²SCAN single point, 2 runs (12 atoms): 10 s (25 k-points) and 17 s (100 k-points) on 4 vCPUs (AMD EPYC).", "r²SCAN single point with band energies, 2 runs (12 atoms, 25 k-points): 12 s (bands at 7 k-points) and 21 s (bands at 29 k-points) on 4 vCPUs (AMD EPYC).", "r²SCAN+SOC single point with band energies (12 atoms, 25 k-points, with a search for the band edges over many further k-points): 13 s on 16 vCPUs (AMD EPYC).", "Together these used 7.5 vCPU-minutes."]}}